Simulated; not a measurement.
{"series": "Al0.67Sc0.33N with 4 X on cation sites, in a cell of 48 formula units, as a film at -2% strain", "what_changes": "the element X", "about": "These values are gathered from the members' own records, and the series may have further members that aren't given here. A pair of members is compared in the methods that have both. The methods disagree on it if two put it in opposite orders, each by more than any stated margin, and it's otherwise too close to tell if one is within that margin. Signs are counted likewise. A percentage is null where the mean size is within the margin. Agreement between methods doesn't show that they're right.", "quantities": [{"quantity": "the wurtzite phase's gap, in eV", "methods_and_checks": ["DFT, from structures that the learned potential PET-MAD proposed. Each semilocal functional has its own relaxations, and any other method is a single point on those of r²SCAN+rVV10. A film is a bulk cell, strained from its own composition's stress-free wurtzite phase. The gap counts a defect's level. The nearest checks against measurements follow. The HSE06 gap, against AlScN, AlBN, AlYN and ZnMgO films: 12% off on 13 values (mark 10%); the changes are 39% off; 7 of 8 go the right way. This missed our marks."], "members": [{"member": "B", "r²SCAN+rVV10": 2.94, "r²SCAN": 2.94, "PBEsol": 2.51, "LDA": 2.5, "HSE06": 3.81}, {"member": "Y", "r²SCAN+rVV10": 3.52, "r²SCAN": 3.55, "PBEsol": 3.09, "LDA": 3.08, "HSE06": 4.39}, {"member": "La", "r²SCAN+rVV10": 3.04, "r²SCAN": 3.06, "PBEsol": 2.6, "LDA": 2.61, "HSE06": 3.87}, {"member": "Ga", "r²SCAN+rVV10": 3.93, "r²SCAN": 3.95, "PBEsol": 3.49, "LDA": 3.45, "HSE06": 4.84}], "agreement": {"margin": 0.03, "all methods": {"on_each_member's_sign": {"agree": 4, "disagree": 0}, "on_each_pair's_order": {"agree": 6, "disagree": 0}}, "r²SCAN against r²SCAN+rVV10": {"on_each_member's_sign": {"agree": 4, "disagree": 0}, "on_each_pair's_order": {"agree": 6, "disagree": 0}, "mean_difference": 0.0175, "mean_absolute_difference_as_percent_of_the_mean_size": 0.5, "mean_absolute_difference_in_changes_between_members_as_percent_of_their_mean_size": 2.6}, "PBEsol against r²SCAN+rVV10": {"on_each_member's_sign": {"agree": 4, "disagree": 0}, "on_each_pair's_order": {"agree": 6, "disagree": 0}, "mean_difference": -0.435, "mean_absolute_difference_as_percent_of_the_mean_size": 13.0, "mean_absolute_difference_in_changes_between_members_as_percent_of_their_mean_size": 1.2}, "LDA against r²SCAN+rVV10": {"on_each_member's_sign": {"agree": 4, "disagree": 0}, "on_each_pair's_order": {"agree": 6, "disagree": 0}, "mean_difference": -0.448, "mean_absolute_difference_as_percent_of_the_mean_size": 13.3, "mean_absolute_difference_in_changes_between_members_as_percent_of_their_mean_size": 4.3}, "HSE06 against r²SCAN+rVV10": {"on_each_member's_sign": {"agree": 4, "disagree": 0}, "on_each_pair's_order": {"agree": 6, "disagree": 0}, "mean_difference": 0.87, "mean_absolute_difference_as_percent_of_the_mean_size": 25.9, "mean_absolute_difference_in_changes_between_members_as_percent_of_their_mean_size": 7.0}}}, {"quantity": "the barrier to uniform reversal by the layered hexagonal structure, in meV per formula unit", "methods_and_checks": ["DFT, from structures that the learned potential PET-MAD proposed. Each semilocal functional has its own relaxations, and any other method is a single point on those of r²SCAN+rVV10. A film is a bulk cell, strained from its own composition's stress-free wurtzite phase. A barrier is its top over the starting state, so it leaves out the larger climb from any lower structure on the way. Barriers have no measured values. The nearest checks against measurements follow, for r²SCAN+rVV10. The steepest slope of a uniform reversal's energy against its polarisation, in stress-free cells, against alloy films' coercive fields: 4.0 times as large on 9 values (mark 50%). This missed our marks. In clamped AlScN it's 6 times. Films switch by nuclei and moving walls. That slope's relative changes, against those of coercive fields: the changes are 39% off; 12 of 14 go the right way. This met our marks."], "members": [{"member": "B", "r²SCAN+rVV10": 297.0, "r²SCAN": 306.7, "PBEsol": 252.6, "LDA": 247.4, "HSE06": 297.7}, {"member": "Y", "r²SCAN+rVV10": 349.7, "r²SCAN": 367.2, "PBEsol": 288.0, "LDA": 276.0, "HSE06": 354.6}, {"member": "La", "note": "Its own record lists a doubt. In LDA the band by the layered hexagonal structure settled on another way than in r²SCAN+rVV10, so its top (375.6 meV per formula unit) isn't counted as this route's barrier.", "r²SCAN+rVV10": 432.7, "r²SCAN": 438.0, "PBEsol": 375.5, "HSE06": 432.7}, {"member": "Ga", "r²SCAN+rVV10": 392.4, "r²SCAN": 401.4, "PBEsol": 349.3, "LDA": 347.0, "HSE06": 390.7}], "agreement": {"margin": 2.0, "all methods": {"on_each_member's_sign": {"agree": 4, "disagree": 0}, "on_each_pair's_order": {"agree": 6, "disagree": 0}}, "r²SCAN against r²SCAN+rVV10": {"on_each_member's_sign": {"agree": 4, "disagree": 0}, "on_each_pair's_order": {"agree": 6, "disagree": 0}, "mean_difference": 10.4, "mean_absolute_difference_as_percent_of_the_mean_size": 2.8, "mean_absolute_difference_in_changes_between_members_as_percent_of_their_mean_size": 8.3}, "PBEsol against r²SCAN+rVV10": {"on_each_member's_sign": {"agree": 4, "disagree": 0}, "on_each_pair's_order": {"agree": 6, "disagree": 0}, "mean_difference": -51.6, "mean_absolute_difference_as_percent_of_the_mean_size": 14.0, "mean_absolute_difference_in_changes_between_members_as_percent_of_their_mean_size": 15.3}, "HSE06 against r²SCAN+rVV10": {"on_each_member's_sign": {"agree": 4, "disagree": 0}, "on_each_pair's_order": {"agree": 6, "disagree": 0}, "mean_difference": 0.975, "mean_absolute_difference_as_percent_of_the_mean_size": 0.5, "mean_absolute_difference_in_changes_between_members_as_percent_of_their_mean_size": 4.6}, "LDA against r²SCAN+rVV10": {"on_each_member's_sign": {"agree": 3, "disagree": 0}, "on_each_pair's_order": {"agree": 3, "disagree": 0}, "mean_difference": -56.2, "mean_absolute_difference_as_percent_of_the_mean_size": 16.2, "mean_absolute_difference_in_changes_between_members_as_percent_of_their_mean_size": 29.7}}}, {"quantity": "the barrier on the lowest free path found, in meV per formula unit", "methods_and_checks": ["DFT, from structures that the learned potential PET-MAD proposed. Each semilocal functional has its own relaxations, and any other method is a single point on those of r²SCAN+rVV10. A film is a bulk cell, strained from its own composition's stress-free wurtzite phase. A barrier is its top over the starting state, so it leaves out the larger climb from any lower structure on the way. On a free path the rows of atoms needn't reverse in step, so its barrier depends on the cell's size. The main method is r²SCAN+rVV10. The other methods have only the saddle that is highest in the main one. Barriers have no measured values. The nearest checks against measurements follow, for r²SCAN+rVV10. The steepest slope of a uniform reversal's energy against its polarisation, in stress-free cells, against alloy films' coercive fields: 4.0 times as large on 9 values (mark 50%). This missed our marks. In clamped AlScN it's 6 times. Films switch by nuclei and moving walls. That slope's relative changes, against those of coercive fields: the changes are 39% off; 12 of 14 go the right way. This met our marks."], "members": [{"member": "B", "r²SCAN+rVV10": 49.9, "r²SCAN": 47.7, "PBEsol": 45.3, "LDA": 46.6, "HSE06": 46.5}, {"member": "Y", "r²SCAN+rVV10": 73.7, "r²SCAN": 69.5, "PBEsol": 70.2, "LDA": 74.6, "HSE06": 67.4}, {"member": "La", "r²SCAN+rVV10": 61.2, "r²SCAN": 57.2, "PBEsol": 59.0, "LDA": 61.9, "HSE06": 55.5}, {"member": "Ga", "r²SCAN+rVV10": 75.7, "r²SCAN": 71.9, "PBEsol": 73.5, "LDA": 76.0, "HSE06": 70.9}], "agreement": {"margin": 2.0, "all methods": {"on_each_member's_sign": {"agree": 4, "disagree": 0}, "on_each_pair's_order": {"agree": 5, "disagree": 0, "too_close_to_tell": 1}}, "r²SCAN against r²SCAN+rVV10": {"on_each_member's_sign": {"agree": 4, "disagree": 0}, "on_each_pair's_order": {"agree": 5, "disagree": 0, "too_close_to_tell": 1}, "mean_difference": -3.55, "mean_absolute_difference_as_percent_of_the_mean_size": 5.5, "mean_absolute_difference_in_changes_between_members_as_percent_of_their_mean_size": 6.9}, "PBEsol against r²SCAN+rVV10": {"on_each_member's_sign": {"agree": 4, "disagree": 0}, "on_each_pair's_order": {"agree": 5, "disagree": 0, "too_close_to_tell": 1}, "mean_difference": -3.13, "mean_absolute_difference_as_percent_of_the_mean_size": 4.8, "mean_absolute_difference_in_changes_between_members_as_percent_of_their_mean_size": 9.5}, "LDA against r²SCAN+rVV10": {"on_each_member's_sign": {"agree": 4, "disagree": 0}, "on_each_pair's_order": {"agree": 5, "disagree": 0, "too_close_to_tell": 1}, "mean_difference": -0.35, "mean_absolute_difference_as_percent_of_the_mean_size": 2.0, "mean_absolute_difference_in_changes_between_members_as_percent_of_their_mean_size": 14.5}, "HSE06 against r²SCAN+rVV10": {"on_each_member's_sign": {"agree": 4, "disagree": 0}, "on_each_pair's_order": {"agree": 5, "disagree": 0, "too_close_to_tell": 1}, "mean_difference": -5.05, "mean_absolute_difference_as_percent_of_the_mean_size": 7.8, "mean_absolute_difference_in_changes_between_members_as_percent_of_their_mean_size": 10.7}}}, {"quantity": "the polarisation that reverses by the layered hexagonal structure, in μC/cm²", "methods_and_checks": ["DFT, from structures that the learned potential PET-MAD proposed. Each semilocal functional has its own relaxations, and any other method is a single point on those of r²SCAN+rVV10. A film is a bulk cell, strained from its own composition's stress-free wurtzite phase. The nearest checks against measurements follow, for r²SCAN+rVV10. The polarisation, against the remanent one of AlScN, AlBN, AlYN, AlGdN, GaScN and ZnMgO films: 7% off on 15 values (mark 10%); the changes are 37% off; 6 of 6 go the right way. This met our marks."], "members": [{"member": "B", "r²SCAN+rVV10": 111.8, "r²SCAN": 112.3, "PBEsol": 110.1, "LDA": 110.8}, {"member": "Y", "r²SCAN+rVV10": 114.8, "r²SCAN": 115.2, "PBEsol": 113.2, "LDA": 113.8}, {"member": "La", "r²SCAN+rVV10": 116.1, "r²SCAN": 116.1, "PBEsol": 115.0, "LDA": 116.2}, {"member": "Ga", "r²SCAN+rVV10": 123.9, "r²SCAN": 124.1, "PBEsol": 123.1, "LDA": 124.4}], "agreement": {"margin": 0.3, "all methods": {"on_each_member's_sign": {"agree": 4, "disagree": 0}, "on_each_pair's_order": {"agree": 6, "disagree": 0}}, "r²SCAN against r²SCAN+rVV10": {"on_each_member's_sign": {"agree": 4, "disagree": 0}, "on_each_pair's_order": {"agree": 6, "disagree": 0}, "mean_difference": 0.275, "mean_absolute_difference_as_percent_of_the_mean_size": 0.2, "mean_absolute_difference_in_changes_between_members_as_percent_of_their_mean_size": 4.5}, "PBEsol against r²SCAN+rVV10": {"on_each_member's_sign": {"agree": 4, "disagree": 0}, "on_each_pair's_order": {"agree": 6, "disagree": 0}, "mean_difference": -1.3, "mean_absolute_difference_as_percent_of_the_mean_size": 1.1, "mean_absolute_difference_in_changes_between_members_as_percent_of_their_mean_size": 8.5}, "LDA against r²SCAN+rVV10": {"on_each_member's_sign": {"agree": 4, "disagree": 0}, "on_each_pair's_order": {"agree": 6, "disagree": 0}, "mean_difference": -0.35, "mean_absolute_difference_as_percent_of_the_mean_size": 0.6, "mean_absolute_difference_in_changes_between_members_as_percent_of_their_mean_size": 14.9}}}]}